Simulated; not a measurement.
{"formula": "KMgF3", "space_group": "Pm-3m", "property": "the optical frequencies, with the atoms that move in each", "method": {"name": "lattice dynamics at Γ, starting from the crystal as relaxed in revPBE+D3", "program": "our DFT code", "run_in": "revPBE+D3", "as_run": ["Our DFT code calculated the vibrations at Γ by perturbation theory in revPBE+D3, for the relaxed crystal."], "in_general": "The harmonic frequencies at the zone centre of the primitive cell are calculated in the ground state's own method and magnetic order, for a metal or an insulator. They leave out the longitudinal shift, anharmonicity and the rest of the zone, so they can't show that a crystal is stable. Against 15 or more crystals' measurements, r²SCAN's and HSE06's highest frequency was typically 2 or 3% off, more if soft. Our DFT code gives the force constants, or VASP the forces on displaced atoms, from which our own scripts take them. The scripts impose the crystal's symmetry and the acoustic sum rule, and find the modes."}, "notes": ["Our DFT code calculated the vibrations at Γ by perturbation theory in revPBE+D3, for the relaxed crystal."], "structure": {"cell": {"a": 4.047}, "sites": [["K", "1a", 0, 0, 0], ["Mg", "1b", 0.5, 0.5, 0.5], ["F", "3c", 0, 0.5, 0.5]], "relaxed_in": "revPBE+D3", "starting_structure": "a measured one from the Crystallography Open Database"}, "values": {"lowest_optical_vibration_at_Γ_in_cm⁻¹": 148, "highest_vibration_at_Γ_without_the_longitudinal_shift_in_cm⁻¹": 437}, "notes_on_the_results": {"notes": ["Optical vibrations at Γ in cm⁻¹, each with the element that has the largest share of its kinetic energy: 148 (×3, 67% K), 186 (×3, 100% F), 282 (×3, 52% F), 437 (×3, 73% F). In a polar crystal these are the transverse frequencies.", "Each element's frequency in cm⁻¹, if one of its atoms moved in every primitive cell, all in step, with the other atoms held, as a root mean square over sites and directions: K 123, Mg 300 and F 272. The root mean square of all the frequencies at Γ, with the three acoustic ones as zero, is 256 cm⁻¹."]}, "run_times": {"this_calculation": ["Our DFT code, revPBE+D3 DFPT Γ-point phonons with their ground state (5 atoms, 128 k-points): 6 s on 4 vCPUs (AMD EPYC)."]}}